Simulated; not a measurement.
{"formula": "Fr2LiAl3F12", "space_group": "R-3m", "property": "refractive index and optical absorption", "method": {"name": "r²SCAN by independent particles, moved to HSE06's gap, without excitons, local fields, phonons or spin–orbit coupling", "program": "dft", "known_error": "In our tests on 54 crystals with direct gaps over 1.2 eV, it missed the refractive index measured below the gap by 3% on average, while Abbe numbers were about a quarter too high, and absorption near the edge was often only half the measured."}, "notes": ["The onsets rest on HSE06's gap, which is too narrow in such halides, and leave out excitons, which lower a real edge and so take back part of that error. In our tests on five, that gap lay from 1.5 eV under the measured edge of absorption to 0.3 above it.", "The remaining notes are on the crystal's structure and ground state.", "Nearly all the compounds of Fr from which the hull is built are copies of like elements' compounds, so a missing competing phase is likelier than usual.", "The gap of a halide in r²SCAN is typically 25 to 35% too narrow, by our tests.", "With spin–orbit coupling a gap in r²SCAN is usually too narrow, so it needn't be nearer the real one than the gap without."], "caution": "Some of these results are doubtful; see the notes after them.", "structure": {"cell": {"a": 6.999, "c": 17.678}, "sites": [["Fr", "6c", 0, 0, 0.3733], ["Li", "3a", 0, 0, 0], ["Al", "9d", 0.5, 0, 0.5], ["F", "18h", 0.1249, 0.8751, 0.1821], ["F", "18h", 0.1375, 0.8625, 0.9306]], "relaxed_in": "r²SCAN", "starting_structure": "a guess, made by putting other elements into another crystal's structure, with its cell estimated from like compounds, by learned potentials and a fit to DFT's volumes"}, "values": {"refractive_index_at_long_wavelengths": 1.47, "electronic_permittivity": 2.17, "refractive_index_at_589_nm": 1.48, "birefringence_at_long_wavelengths": 0.001, "birefringence_at_589_nm": 0.001, "abbe_number": 110, "onset_of_direct_absorption_at_1_per_μm_eV": 9.3, "onset_above_band_gap_eV": 0.02, "onset_of_direct_absorption_at_10_per_μm_eV": 10.31, "direct_absorption_at_589_nm_per_μm": 0, "efficiency_of_an_ideal_solar_cell_0.5_μm_thick_by_direct_absorption_percent": 0.0}, "ground_state": {"method": "r²SCAN", "program": "dft", "energy_above_hull_meV_per_atom": 0, "magnetic_order": "none"}, "notes_on_the_results": {"notes": ["Every transition is moved up by 1.22 eV, which makes the least direct gap 9.28 eV, as in HSE06. That is also its band gap, to within 0.02 eV.", "The transition across r²SCAN's least direct gap, at Γ, is allowed: its Kane energy 2|p|²/m is 4.66 eV, as a mean over polarisations (7.0 across c and 0.00 along c). That is summed over the 2 transitions within about 0.03 eV of the lowest.", "Some polarisation reaches 1 per μm at 9.28 eV, and at 9.67 eV all of them do, a spread of 0.39 eV. By axis, it is first reached at 9.28 eV across c and 9.67 eV along c.", "Up to 16 eV, the mean ε₂, smoothed by 0.1 eV, has a peak of 3.1 at 14.6 eV.", "Spin–orbit coupling, which is left out, narrows the least direct gap by 0.32 eV, and may move the onsets by as much."]}, "run_times": {"this_property": ["HSE06 single point with band energies (18 atoms, 3×3×3 k-mesh, bands at 5 k-points): 16 s on 16 vCPUs (AMD EPYC).", "r²SCAN single point with independent-particle optics, 2 runs (18 atoms, 4×4×4 k-mesh): 15 s (1 k-point for the optics, 44 empty bands) and 7.5 min (66 empty bands, k·p interpolation between the k-points) on 4 vCPUs (AMD EPYC).", "Together these used 35 vCPU-minutes."]}}